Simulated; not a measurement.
{"formula": "MgAg3Au4", "space_group": "I4/mmm", "property": "relaxed structure and formation energy", "method": {"name": "r²SCAN", "program": "dft", "known_error": "On alloys and other crystals with few anions or none in our tests, it missed measured formation enthalpies by 0.05 eV per atom and volumes by 1.5% on average. Its competing phases and elements may have used any of our builds. Put on one zero, their energies agreed within 0.13 meV per atom in nine of ten, but about one magnetic run in fifty ended in another state."}, "notes": ["A learned potential took the relaxation's first steps, and DFT finished it. No distortion of lower symmetry was looked for, except any that an order of spins or orbitals brings, so the crystal may be unstable against one.", "The values with spin–orbit coupling rest on a further run, with no atom moved. All the others leave it out.", "The hull is built from a list of measured and predicted phases of these elements, in the same method. Most of those were relaxed by a learned potential and then loosely by DFT, which in a few left the potential's cell as it was.", "In our tests the cohesive energies of 22 transition metals missed by 0.4 eV per atom on average, and a compound carries its elements' errors in proportion.", "The states at the Fermi level are averaged over about 0.1 eV.", "A label such as Ag1 counts that element's sites, in the structure's order.", "The formation energy is relative to hcp Mg, fcc Ag and fcc Au.", "Our list of phases has no other structure of this formula, so none was compared."], "values": {"formation_energy_eV_per_atom": -0.221, "energy_above_hull_meV_per_atom": 13, "cohesive_energy_eV_per_atom": 3.22, "band_gap_eV": 0.0, "states_at_fermi_level_per_eV_per_atom": 0.27, "unenhanced_sommerfeld_coefficient_mJ_per_K2_per_mol_of_atoms": 0.65, "density_g_per_cm3": 13.63, "volume_Å3_per_atom": 17.3, "magnetic_order": "none", "formation_energy_with_spin_orbit_eV_per_atom": -0.222, "band_gap_with_spin_orbit_eV": 0.0, "states_at_fermi_level_with_spin_orbit_per_eV_per_atom": 0.29, "dimensions_of_bonding": 3, "is_polar": false, "nearest_neighbours_Å": {"Ag–Au": 2.87, "Mg–Au": 2.87, "Ag–Ag": 2.91}, "neighbours": {"Mg": "8 Au at 2.87 Å and 4 Ag at 2.91 Å [cuboctahedron]", "Ag1": "8 Au at 2.87 Å and 4 Mg at 2.91 Å [cuboctahedron]", "Ag2": "4 Ag at 2.91 Å and 8 Au (4 at 2.91 and 4 at 2.95 Å) [cuboctahedron]", "Au": "2 Mg at 2.87 Å, 6 Ag (2 at 2.87, 2 at 2.91 and 2 at 2.95 Å) and 4 Au at 2.91 Å [cuboctahedron]"}, "lowest_mixture_of_other_formulas": [{"formula": "Ag3Au", "space_group": "Pm-3m", "share_of_atoms": 0.5, "formation_energy_eV_per_atom": -0.059, "structure_is_from": "the Materials Project"}, {"formula": "MgAu3", "space_group": "Cmcm", "share_of_atoms": 0.5, "formation_energy_eV_per_atom": -0.408, "structure_is_from": "the Materials Project"}], "energy_above_that_mixture_meV_per_atom": 13}, "structure": {"cell": {"a": 4.111, "c": 16.381}, "sites": [["Mg", "2a", 0, 0, 0], ["Ag", "2b", 0, 0, 0.5], ["Ag", "4e", 0, 0, 0.2515], ["Au", "8g", 0, 0.5, 0.1226]], "relaxed_in": "r²SCAN", "before_relaxation": {"source": "a calculated one from the Alexandria database", "space_group": "I4/mmm", "cell": {"a": 4.149, "c": 16.596}, "sites": [["Mg", "2a", 0, 0, 0], ["Ag", "2b", 0, 0, 0.5], ["Ag", "4e", 0, 0, 0.2517], ["Au", "8g", 0, 0.5, 0.1224]]}}, "notes_on_the_results": {"notes": ["The relaxed crystal is itself among the listed phases, one from Alexandria.", "No lower state came from starting with parallel spins."]}, "run_times": {"relaxation_and_ground_state": ["The learned potential PET-MAD, first guess at the structure, which DFT may not use (8 atoms): 13 s on 4 vCPUs (AMD EPYC).", "r²SCAN single point, 5 runs (8 atoms): from 7 s (243 k-points, light settings) to 15 s (675 k-points) on 4 vCPUs (AMD EPYC), summing to 53 s.", "r²SCAN relaxation (8 atoms, 400 k-points, 5 steps): 10 s on 16 vCPUs (AMD EPYC).", "r²SCAN single point with band energies (8 atoms, 400 k-points, bands at 157 k-points): 26 s on 4 vCPUs (AMD EPYC).", "r²SCAN single point with density of states (8 atoms, 147 k-points, 1,176-point k-mesh for the density of states): 17 s on 4 vCPUs (AMD EPYC).", "r²SCAN+SOC single point with density of states (8 atoms, 147 k-points, 1,176-point k-mesh for the density of states): 22 s on 16 vCPUs (AMD EPYC).", "Together these used 16 vCPU-minutes."]}}